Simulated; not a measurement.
{"molecule": "PdH", "what": "The cross section and rate for the ionisation of palladium monohydride by electrons, with its polarisability, in the gas", "formula": "HPd", "about": "Each species is calculated as one molecule in vacuum, in its lowest form found. Molecules are chosen to fill series, and some have never been made.", "series": ["The ions of MH, in the gas", "The ions of PdX, in the gas"], "method": {"structure": "The lowest form found of the neutral, a doublet, from starts that the learned potential OrbMol-v2 proposed. It was relaxed in ωB97X-D3(BJ), in PySCF.", "cross_section": "The binary-encounter-Bethe (BEB) model of Kim and Rudd (Phys. Rev. A 50, 3954), a formula with no fitted constant, on the binding and kinetic energies of Hartree–Fock orbitals from PySCF 2.15.1. Those are in def2-TZVP. The level with the largest share (90%) of the orbital that ωB97X-D3(BJ)'s ion lacks is moved to ωB97M-V's vertical ionisation energy, as is any that lies above that, and the others keep Hartree–Fock's energies, which are often too deep. The rates depend strongly on those levels, so they're rougher than the peak. It's the total over all the ions that a collision gives, but leaves out excitation followed by autoionisation. Orbitals of like energies are listed together. Atoms beyond Ne have that basis uncontracted, and SBKJC core potentials, after Huo and Kim (Chem. Phys. Lett. 319, 576). Ionisation from those cores is left out.", "on_G₀W₀'s_levels": "The same sum, on ωB97X-D3(BJ)'s orbitals in that basis, with their binding energies from PySCF's G₀W₀ (density-fitted, by analytic continuation), and with no level moved. Each estimates a band of the photoelectron spectrum, without spin–orbit coupling, though beyond about 20 eV a real band often breaks up into satellites. Levels that DFT puts deeper than 40 eV only keep DFT's energies, and are marked so. A level's make-up is Löwdin's, in the free atoms' orbitals. Each spin has levels of its own, which only roughly stand for the ion's multiplets.", "dipole_and_polarisability": "ωB97M-V without its VV10 term, in PySCF, with all electrons in x2c-TZVPPall and diffuse functions. The polarisability is the electronic part alone, from the dipole in small static fields."}, "checks_against_measurements": ["On 1 measured peak cross section of a transition metal's compound, BEB on Hartree–Fock's levels is off by 0.30 Å² (2.0%), but that is too few to judge. BEB on G₀W₀'s levels is off by 9.7%.", "The rates, and the cross sections away from the peak, aren't checked.", "On 23 measured first photoelectron bands of transition metals' compounds (mostly closed shells), G₀W₀ is off by a mean of 0.25 eV (2.6%) and at most 0.7 eV, which passes the limit of 5% that was set beforehand. Their deeper levels aren't checked.", "On 16 measured polarisabilities (of hydrides, halides, three metallocenes and OsO4), ωB97M-V is off by a mean of 0.31 Å³ (3.6%), which passes the limit of 6% that was set beforehand, as do its trends. It had no case like this one, so this counts as unchecked."], "vertical_ionisation_energy_eV": {"ωB97M-V": 8.58, "PBE0-D3(BJ)": 8.77, "r²SCAN-D4": 8.88, "B2GP-PLYP-D3(BJ)": 8.64, "CCSD(T)": 8.52}, "Hartree–Fock_orbitals_[binding_eV,kinetic_eV,electrons]": [[8.3, 23.1, 1, "moved to the ionisation energy"], [11.1, 82.8, 2], [11.5, 29.0, 1], [12.0, 82.4, 4], [12.4, 83.0, 2], [14.3, 68.6, 1], [67.5, 70.3, 3], [68.7, 70.0, 2], [70.1, 70.5, 1], [107.6, 44.6, 2]], "BEB_cross_section_Å²": {"10 eV": 0.166, "12 eV": 0.468, "15 eV": 1.46, "20 eV": 2.92, "30 eV": 4.67, "50 eV": 5.96, "70 eV": 6.22, "100 eV": 6.12, "200 eV": 5.07, "500 eV": 3.12, "1000 eV": 1.94}, "its_peak": {"eV": 76, "Å²": 6.24}, "BEB_rate_coefficient_for_Maxwellian_electrons_m³_per_s": {"kT = 2 eV": {"value": 2.8e-16, "with_the_methods'_highest_and_lowest_ionisation_energies": [2.5e-16, 2.9e-16]}, "kT = 3 eV": {"value": 1.9e-15, "with_the_methods'_highest_and_lowest_ionisation_energies": [1.8e-15, 2e-15]}, "kT = 5 eV": {"value": 1.1e-14, "with_the_methods'_highest_and_lowest_ionisation_energies": [1e-14, 1.1e-14]}, "kT = 10 eV": {"value": 5e-14, "with_the_methods'_highest_and_lowest_ionisation_energies": [4.8e-14, 5e-14]}}, "on_G₀W₀'s_levels": {"G₀W₀_levels_[binding_eV,kinetic_eV,electrons,make-up]": [[8.3, 36.3, 1, "35% H 1s, 32% Pd 4d"], [9.3, 81.1, 2, "100% Pd 4d"], [9.9, 80.6, 4, "100% Pd 4d"], [10.2, 80.8, 2, "100% Pd 4d"], [11.6, 41.2, 1, "47% H 1s, 45% Pd 4d"], [12.6, 52.5, 1, "61% Pd 4d, 35% H 1s"], [59.2, 70.6, 5, "100% Pd 4p", "DFT's"], [60.3, 70.7, 1, "99% Pd 4p", "DFT's"], [94.6, 45.3, 2, "99% Pd 4s", "DFT's"]], "BEB_cross_section_Å²": {"10 eV": 0.232, "12 eV": 1.02, "15 eV": 2.3, "20 eV": 3.97, "30 eV": 5.93, "50 eV": 7.34, "70 eV": 7.63, "100 eV": 7.47, "200 eV": 6.14, "500 eV": 3.75, "1000 eV": 2.31}, "its_peak": {"eV": 74, "Å²": 7.64}, "BEB_rate_coefficient_for_Maxwellian_electrons_m³_per_s": {"kT = 2 eV": 4.7e-16, "kT = 3 eV": 3e-15, "kT = 5 eV": 1.6e-14, "kT = 10 eV": 6.5e-14}, "agreement": "Its first level, at 8.35 eV, is 3% below ωB97M-V's vertical ionisation energy. Its peak is 23% above that on Hartree–Fock's levels, and its rate at kT = 3 eV is 57% above theirs."}, "in_ωB97M-V": {"dipole_moment_D": 2.39, "mean_polarisability_Å³": 4.97}, "atoms_in_ωB97X-D3(BJ)_Å": "Pd 0.000 0.000 0.000; H -1.305 0.315 0.766", "run_times": ["ωB97X-D3(BJ) relaxations of a neutral species, with its vibrations, and its single points in four functionals and with spin–orbit coupling, and its ions at that structure, its Hartree–Fock orbitals and its dipole in small fields, in PySCF (2 atoms): 64 s on 4 vCPUs (AMD EPYC).", "ωB97X-D3(BJ) single points of a neutral and its cation, with the neutral's Hartree–Fock orbitals and G0W0 levels, in PySCF (2 atoms): 10 s on 4 vCPUs (AMD EPYC)."]}